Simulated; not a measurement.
{"formula": "Tl3Cr2PuTe6", "space_group": "C2/m", "property": "band gap", "method": {"name": "HSE06, without phonons or spin–orbit coupling", "program": "dft", "known_error": "In our tests HSE06 left no gap in two magnets that are measured to have one of about 1 eV or more."}, "notes": ["The calculation keeps the crystal's symmetry, so it could miss a gap that needs orbitals or charges to order, or atoms to pair.", "The remaining notes are on the crystal's structure and ground state.", "A partly filled 5f shell has several states in r²SCAN, and a calculation can end in one that is up to 0.1 eV per atom above the lowest, with another gap and another ranking of the magnetic orders. In our tests, r²SCAN's volumes for metals with moments on plutonium ran from 6% too small to 10% too large.", "The ground state's moments on plutonium are the spins alone, without the orbital moments that spin–orbit coupling brings. The real moments on plutonium, and their order, may be quite different, and in many such metals they vanish.", "DFT can miss strong correlation in the 5f bands of plutonium, so the real states at the Fermi level may be quite different.", "r²SCAN+rVV10 can give a metal moments that are too large, or that the real one lacks, and can choose the wrong order."], "structure": {"cell": {"a": 7.329, "b": 12.438, "c": 8.34, "beta": 106.74}, "sites": [["Tl", "2a", 0, 0, 0], ["Tl", "4g", 0, 0.3493, 0], ["Cr", "4h", 0, 0.1691, 0.5], ["Pu", "2d", 0, 0.5, 0.5], ["Te", "4i", 0.1979, 0, 0.6894], ["Te", "8j", 0.2521, 0.3182, 0.7055]], "relaxed_in": "r²SCAN+rVV10", "starting_structure": "a calculated one from the Alexandria database"}, "values": {"band_gap_eV": 0.0}, "ground_state": {"method": "r²SCAN+rVV10", "program": "dft", "energy_above_hull_meV_per_atom": 39, "band_gap_eV": 0.0, "band_gap_with_spin_orbit_eV": 0.0, "magnetic_order": "ferromagnetic"}, "notes_on_the_results": {"notes": ["The valence and conduction bands overlap, by at least 0.50 eV.", "It isn't counted as a half-metal in HSE06: the minority spin has a gap of 0.87 eV, but the Fermi level lies at or beyond its lower edge.", "The remaining notes are on the crystal's structure and ground state.", "Spin–orbit coupling takes the ground state's density of states at the Fermi level from 0.15 to 0.22 per eV per atom."]}, "run_times": {"this_property": ["HSE06 single point with band energies, 2 runs (12 atoms, 45 k-points, spin-polarised): 9.0 min (bands at 2 k-points) and 11 min (bands at 7 k-points) on 16 vCPUs (AMD EPYC).", "HSE06 single point with band energies, 3 runs (12 atoms, 45 k-points, bands at 7 k-points, spin-polarised): 5.4 to 18 min each on 32 vCPUs (AMD EPYC), summing to 33 min.", "PBEsol+U single point, 7 runs (12 atoms, 8 k-points, spin-polarised): 9 to 17 s each on 4 vCPUs (AMD EPYC), summing to 94 s.", "PBEsol+U search for the lowest filling of the orbitals (12 atoms, 8 k-points, spin-polarised, light settings): 52 s on 4 vCPUs (AMD EPYC).", "Together these used 23 vCPU-hours."]}}